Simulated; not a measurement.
{"formula": "Sc4SiTe3", "space_group": "P2/c", "property": "surface energy and work function", "of": {"face": "(0 1 0)", "termination": "2 Te, with 2 Sc at 0.31 Å beneath it as cut"}, "method": {"name": "r²SCAN on a slab", "program": "dft", "known_error": "In our r²SCAN tests, work functions were 0.2 eV too low on average and up to 0.7 (37 faces of 16 crystals), and five elements' mean surface energies within 21% of measurement; compounds' are untested."}, "notes": ["The surface stress is rough: in our test on one face of a metal, it went from 0.8 to 1.9 N/m with the mesh and the thickness.", "The cut breaks 16.8 Sc–Te (2.94 to 3.20 Å) bonds per nm², for the two new faces together.", "The slab is bare and stoichiometric. A learned potential (PET-OMat) chose its cut and starting positions, from which r²SCAN relaxed it. A reconstruction may have been missed, and no other thickness was tried.", "The values leave out spin–orbit coupling."], "values": {"surface_energy_J_per_m2": 0.63, "work_function_eV": 3.49, "tensile_surface_stress_averaged_over_directions_N_per_m": 1.1, "outer_atoms_move_out_from_slab_middle_A": {"Te": {"least": 0.01, "greatest": 0.17}}}, "structure": {"cell": {"a": 7.151, "b": 8.225, "c": 7.041, "beta": 109.16}, "sites": [["Sc", "4g", 0.2177, 0.1111, 0.0017], ["Sc", "4g", 0.2286, 0.3428, 0.4744], ["Si", "2e", 0, 0.1166, 0.25], ["Te", "2e", 0, 0.619, 0.25], ["Te", "2f", 0.5, 0.3802, 0.25], ["Te", "2f", 0.5, 0.8774, 0.25]], "relaxed_in": "r²SCAN", "starting_structure": "a calculated one from the Alexandria database", "slab": {"atoms": 32, "thickness_A": 16.4, "surface_cell": {"a": 7.04, "b": 7.15, "gamma": 109.2}}}, "ground_state": {"method": "r²SCAN", "program": "dft", "energy_above_hull_meV_per_atom": 5, "magnetic_order": "none"}, "run_times": {"this_property": ["The learned potential PET-OMat, first guess at the structure, which DFT may not use (16 atoms): 8 s on 4 vCPUs (Intel Xeon).", "The learned potential PET-OMat, screening and relaxations of candidate slabs, 4 runs (at most 112 atoms): from 33 s (1 face) to 2.7 min (14 faces) on 16 vCPUs, summing to 4.7 min.", "r²SCAN relaxation in a fixed cell, 2 runs (32 atoms, cell with vacuum, 5 steps): 54 s (25 k-points) and 61 s (36 k-points) on 16 vCPUs (AMD EPYC).", "r²SCAN single point, 4 runs: from 1.7 min (16 atoms, 588 k-points) to 6.9 min (32 atoms, 49 k-points, cell with vacuum) on 4 vCPUs (Intel Xeon), summing to 15 min.", "r²SCAN relaxation in a fixed cell (32 atoms, 30 k-points, cell with vacuum, 4 steps): 48 s on 16 vCPUs (AMD EPYC).", "r²SCAN single point, 2 runs: 35 s (16 atoms, 560 k-points) and 75 s (32 atoms, 56 k-points, cell with vacuum) on 16 vCPUs (AMD EPYC).", "Together these used 3.5 vCPU-hours.", "These runs were for 3 cuts of its faces together."]}}